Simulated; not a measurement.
{"material": "amorphous Hf₇₄Al₂₆ oxide", "family": "amorphous high-κ oxides", "design": {"base": "Hf", "second": "Al", "second_percent": 26, "third": null, "third_percent": 0, "fourth": null, "fourth_percent": 0, "nitrogen": 0}, "nominal_atomic_percent": {"Al": 9.06, "Hf": 25.78, "O": 65.16}, "method": "One cell of this glass, which learned potentials quenched from the melt and DFT then relaxed. One cell's values scatter about the glass's. Springs kept the hot anions from pairing. So fast a quench leaves more disorder than a real glass has, and the composition may really crystallise or unmix. VASP then calculated the cells in r²SCAN+rVV10 at one k-point, without spin. A cell counts as relaxed if no force is over 0.15 eV/Å. A learned potential proposes how the ions follow a strain or a field, and directions in which it slides are pinned. That can leave one cell's modulus a fifth too high. The moduli are Voigt's averages, an upper bound. Neighbours are counted within 1.32 times the cation's usual distance to its three nearest anions, and their means are over the cations. The mean bond length averages each kind of bond's median. The formation energy is from the elements' crystals and molecules, whose runs had their own cutoff and k-meshes, with no correction. The electrons' responses are plain r²SCAN's. The spectrum is of independent electrons on a finer mesh, with the empty bands raised by HSE06's shift. Tauc's line is fitted where α is 30,000 to 200,000 per cm, and no gap is given where it ends well below the cells' lowest transitions. The index is at 633 nm, from ε∞ in a finite field, with that spectrum's dispersion.", "check_against_measurements": {"summary": "Against measurements on dense films and bulk glasses of oxides and oxynitrides, this method's mean error, and its root-mean-square error in a change, were: density 1% low and 5% (45 cases); Young's modulus 18% low and 21% (29 cases); index 1% high and 3% (34 cases); dielectric constant κ 3% low and 37% (76 cases); Tauc gap 13% low and 23% (31 cases, and 1 with no value). Over amorphous materials of all sorts, they were 1% high and 2% for 50 bond lengths, and 1% high and 13% for 53 coordination numbers. No formation energy or thermal conductivity was compared.", "properties": {"density": {"bar": "met", "least_change_taken_as_resolved": "12%"}, "Young's modulus": {"bar": "missed, with an error in a change of 21% (23% among films), against a bar of 11% and 64% for predicting no change", "least_change_taken_as_resolved": "26%"}, "refractive index": {"bar": "missed, with an error in a change of 4.1% among films, against a bar of 3.5% and 19% for predicting no change", "least_change_taken_as_resolved": "7%"}, "dielectric constant κ": {"bar": "missed, with an error in a change of 37% (45% among films), against a bar of 15% and 90% for predicting no change", "least_change_taken_as_resolved": "57%"}, "Tauc gap": {"bar": "missed, with an error in a change of 23%, against a bar of 9% and 39% for predicting no change", "least_change_taken_as_resolved": "26%"}, "mean bond length": {"bar": "missed, with an error in a change of 2.7% among films, against a bar of 2% and 22% for predicting no change", "least_change_taken_as_resolved": "4%"}, "mean coordination number": {"bar": "missed, with an error in a change of 13% (15% among films), against a bar of 10% and 69% for predicting no change", "least_change_taken_as_resolved": "17%"}}}, "atoms_in_the_cell": {"Al": 8, "Hf": 26, "O": 64}, "density_g_per_cm3": 8.145, "youngs_modulus_gpa": 142.122, "mean_coordination": 5.824, "mean_bond_length_angstrom": 2.039, "formation_energy_ev_per_atom": -3.606, "static_dielectric_constant": 14.312, "refractive_index": 1.998, "tauc_gap_ev": 5.385, "bulk_modulus_gpa": 140.49, "shear_modulus_gpa": 53.373, "electronic_dielectric_constant": 3.887, "hse06_gap_between_levels_at_gamma_ev": 4.718, "failures": [], "structure_from_the_learned_potential": {"cubic_cell_side_angstrom": 10.634, "positions_angstrom": {"Al": [[10.059, 8.893, 8.871], [6.577, 0.212, 3.59], [9.346, 3.995, 8.225], [9.117, 2.127, 4.359], [4.545, 6.122, 6.483], [0.844, 9.777, 3.699], [0.534, 5.65, 3.637], [4.066, 2.997, 6.299]], "Hf": [[3.006, 5.623, 1.573], [0.693, 1.697, 7.183], [7.25, 9.033, 0.648], [0.099, 8.027, 1.09], [3.271, 0.277, 5.031], [1.666, 4.774, 6.236], [3.313, 0.372, 8.522], [1.019, 0.566, 0.118], [1.591, 2.666, 3.123], [6.637, 5.401, 1.165], [3.346, 7.678, 4.199], [5.786, 9.387, 6.536], [5.56, 1.536, 0.417], [4.29, 4.095, 9.542], [9.937, 3.293, 1.087], [8.001, 6.921, 6.836], [1.065, 7.742, 6.626], [8.311, 0.737, 9.325], [0.857, 5.709, 9.741], [6.504, 2.134, 7.192], [4.926, 2.949, 3.423], [8.964, 10.24, 6.035], [3.584, 9.408, 1.43], [7.15, 5.074, 4.435], [5.251, 7.5, 9.368], [8.43, 8.014, 3.561]], "O": [[8.356, 3.62, 4.747], [7.255, 0.166, 7.086], [2.497, 4.57, 10.297], [1.317, 9.477, 1.99], [2.812, 6.81, 6.156], [3.74, 4.668, 5.738], [1.463, 1.278, 8.99], [9.862, 9.43, 4.292], [1.278, 2.161, 1.216], [1.752, 8.855, 4.957], [9.701, 1.614, 10.513], [3.551, 9.566, 3.494], [7.275, 0.41, 0.534], [4.442, 9.271, 8.147], [10.192, 4.203, 9.809], [0.052, 3.615, 7.166], [3.941, 7.424, 2.215], [10.118, 1.307, 5.603], [10.039, 2.31, 2.9], [6.868, 9.338, 2.745], [2.262, 6.13, 3.444], [0.973, 3.988, 4.486], [6.304, 5.718, 6.114], [4.537, 1.117, 6.904], [8.242, 9.339, 9.465], [5.75, 2.949, 5.317], [5.7, 4.7, 2.974], [6.505, 7.857, 7.829], [1.131, 8.765, 8.254], [0.382, 6.202, 5.399], [5.176, 8.972, 0.198], [4.419, 5.986, 8.299], [4.188, 0.638, 1.57], [3.288, 3.675, 2.395], [5.351, 10.561, 4.87], [5.124, 3.487, 7.776], [8.569, 5.482, 7.933], [6.363, 1.37, 9.116], [8.202, 4.217, 1.192], [4.899, 7.789, 5.501], [1.758, 6.89, 0.601], [10.301, 7.044, 2.887], [1.561, 0.734, 3.893], [1.204, 5.974, 7.874], [7.531, 8.786, 5.454], [7.964, 0.783, 4.51], [10.156, 7.23, 9.917], [9.843, 0.171, 7.907], [8.305, 2.585, 8.034], [2.41, 2.932, 7.002], [8.884, 8.543, 1.61], [5.671, 3.557, 0.34], [3.383, 2.228, 4.584], [9.559, 8.313, 7.099], [6.195, 1.695, 2.617], [7.33, 6.469, 2.744], [0.641, 4.618, 2.012], [6.903, 7.032, 10.534], [3.972, 1.961, 9.708], [2.707, 10.083, 10.331], [4.681, 5.828, 0.231], [10.498, 9.652, 10.469], [2.16, 0.267, 6.715], [8.517, 6.464, 4.94]]}}, "structure_relaxed_by_dft": {"cubic_cell_side_angstrom": 10.623, "positions_angstrom": {"Al": [[10.053, 8.88, 8.868], [6.565, 0.217, 3.586], [9.337, 3.988, 8.216], [9.103, 2.115, 4.357], [4.535, 6.113, 6.469], [0.852, 9.755, 3.705], [0.522, 5.645, 3.634], [4.068, 2.99, 6.281]], "Hf": [[2.991, 5.61, 1.573], [0.697, 1.699, 7.177], [7.245, 9.021, 0.652], [0.095, 8.018, 1.09], [3.267, 0.265, 5.03], [1.666, 4.777, 6.22], [3.296, 0.366, 8.514], [0.999, 0.581, 0.112], [1.587, 2.655, 3.124], [6.618, 5.398, 1.166], [3.363, 7.664, 4.18], [5.79, 9.384, 6.547], [5.556, 1.532, 0.408], [4.276, 4.081, 9.527], [9.928, 3.289, 1.082], [7.987, 6.912, 6.821], [1.068, 7.737, 6.623], [8.293, 0.727, 9.305], [0.856, 5.705, 9.724], [6.498, 2.132, 7.172], [4.916, 2.937, 3.412], [8.967, 10.219, 6.038], [3.578, 9.408, 1.43], [7.146, 5.07, 4.419], [5.234, 7.492, 9.36], [8.415, 8.008, 3.559]], "O": [[8.346, 3.608, 4.754], [7.266, 0.166, 7.096], [2.488, 4.562, 10.279], [1.328, 9.445, 2.001], [2.809, 6.782, 6.133], [3.748, 4.656, 5.707], [1.465, 1.296, 8.981], [9.868, 9.398, 4.307], [1.276, 2.166, 1.219], [1.783, 8.856, 4.966], [9.69, 1.612, 10.494], [3.558, 9.551, 3.484], [7.273, 0.409, 0.52], [4.438, 9.261, 8.146], [10.174, 4.204, 9.8], [0.061, 3.621, 7.162], [3.948, 7.408, 2.203], [10.105, 1.304, 5.6], [10.022, 2.307, 2.898], [6.844, 9.33, 2.742], [2.242, 6.137, 3.431], [0.969, 3.986, 4.476], [6.291, 5.734, 6.088], [4.531, 1.109, 6.897], [8.245, 9.319, 9.453], [5.743, 2.93, 5.301], [5.697, 4.69, 2.969], [6.501, 7.851, 7.835], [1.149, 8.761, 8.258], [0.377, 6.208, 5.388], [5.166, 8.98, 0.194], [4.412, 5.977, 8.283], [4.174, 0.657, 1.587], [3.279, 3.674, 2.396], [5.35, 10.557, 4.869], [5.121, 3.483, 7.76], [8.542, 5.465, 7.921], [6.345, 1.366, 9.095], [8.196, 4.223, 1.215], [4.885, 7.806, 5.52], [1.751, 6.878, 0.594], [10.263, 7.02, 2.872], [1.56, 0.726, 3.892], [1.2, 5.981, 7.856], [7.523, 8.769, 5.46], [7.957, 0.767, 4.51], [10.139, 7.224, 9.907], [9.85, 0.156, 7.902], [8.301, 2.574, 8.026], [2.418, 2.936, 6.989], [8.886, 8.582, 1.629], [5.677, 3.548, 0.332], [3.377, 2.215, 4.577], [9.558, 8.294, 7.095], [6.204, 1.697, 2.606], [7.298, 6.483, 2.739], [0.646, 4.613, 2.0], [6.886, 7.035, 10.531], [3.964, 1.961, 9.698], [2.703, 10.089, 10.325], [4.671, 5.81, 0.226], [10.492, 9.638, 10.464], [2.149, 0.272, 6.712], [8.511, 6.45, 4.928]]}}, "run_times": ["melt and quench on the learned potential PET-MAD-S 1.6, 3 runs (98 to 103 atoms): 4,711 to 4,834 s each on 4 vCPUs (AMD EPYC).", "r²SCAN+rVV10 relaxation in VASP, 6 runs (98 to 103 atoms): 224 to 600 s each on 16 vCPUs (AMD EPYC, Intel Xeon).", "r²SCAN response to a field in VASP, 4 runs (98 to 103 atoms): 670 to 1,364 s each on 16 vCPUs (AMD EPYC, Intel Xeon).", "r²SCAN+rVV10 force constants in VASP, 4 runs (98 to 103 atoms): 577 to 830 s each on 16 vCPUs (AMD EPYC).", "r²SCAN+rVV10 elastic constants in VASP, 6 runs (98 to 103 atoms): 756 to 1,258 s each on 16 vCPUs (AMD EPYC, Intel Xeon).", "HSE06 levels in VASP, 4 runs (98 to 103 atoms): 179 to 325 s each on 16 vCPUs (AMD EPYC, Intel Xeon).", "r²SCAN optical spectrum in VASP, 4 runs (98 to 103 atoms): 541 to 882 s each on 16 vCPUs (AMD EPYC, Intel Xeon).", "melt and quench on the learned potential PET-MAD-S 1.6 (with VASP's single points, to correct its pressure), 3 runs (98 to 103 atoms): 3,631 to 7,886 s each on 4 vCPUs (AMD EPYC, Intel Xeon)."]}